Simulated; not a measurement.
{"formula": "C10H15CuN3O4", "space_group": "P-1", "property": "magnetic ground state among collinear orders", "method": {"name": "r²SCAN+rVV10", "program": "dft", "known_error": "On insulators without a U in our tests, it told rightly whether a magnet has a net moment or is an antiferromagnet in 124 of 135, missed measured ordered moments by 0.4 μB on average, and gave an order to 9 of 22 that really have none. Its competing phases and elements may have used any of our builds. Put on one zero, their energies agreed within 0.13 meV per atom in nine of ten, but about one magnetic run in fifty ended in another state."}, "notes": ["The moments are spins alone, and a site's is that within a sphere whose radius is about 0.4 of its atom's shortest bond.", "A label such as O1 counts that element's sites, in the structure's order.", "r²SCAN binds monovalent Cu in oxides too weakly against divalent Cu and the metal, by about 0.1 eV for each Cu atom in our test against measurement. So it makes Cu₂O unstable against CuO and Cu, though the real one is stable.", "Without a U, the gap in r²SCAN+rVV10 of a compound with moments on an open d shell can be several times too narrow."], "caution": "Some of these results are doubtful; see the notes after them.", "structure": {"cell": {"a": 7.518, "b": 8.275, "c": 9.846, "alpha": 98.32, "beta": 94.02, "gamma": 101.9}, "sites": [["N", "2i", 0.112, 0.201, 0.109], ["N", "2i", 0.3108, 0.2312, 0.3051], ["N", "2i", 0.3961, 0.3729, 0.115], ["H", "2i", 0.0191, 0.1346, 0.1617], ["H", "2i", 0.0372, 0.5276, 0.2254], ["H", "2i", 0.0992, 0.3974, 0.0014], ["H", "2i", 0.0813, 0.2032, 0.8947], ["H", "2i", 0.0961, 0.4756, 0.388], ["H", "2i", 0.2242, 0.7158, 0.0959], ["H", "2i", 0.224, 0.9059, 0.0354], ["H", "2i", 0.2075, 0.7198, 0.9162], ["H", "2i", 0.2658, 0.5941, 0.2997], ["H", "2i", 0.2703, 0.516, 0.6206], ["H", "2i", 0.3537, 0.4666, 0.8633], ["H", "2i", 0.4108, 0.9519, 0.8456], ["H", "2i", 0.4154, 0.1682, 0.8748], ["H", "2i", 0.4476, 0.9109, 0.2478], ["H", "2i", 0.498, 0.2739, 0.475], ["Cu", "2i", 0.11, 0.0825, 0.4264], ["C", "2i", 0.0402, 0.2631, -0.0094], ["C", "2i", 0.08, 0.7324, 0.389], ["C", "2i", 0.1241, 0.5719, 0.3231], ["C", "2i", 0.1663, 0.7714, 0.0146], ["C", "2i", 0.2774, 0.2698, 0.1774], ["C", "2i", 0.267, 0.0389, 0.6855], ["C", "2i", 0.3987, 0.58, 0.6796], ["C", "2i", 0.4225, 0.0624, 0.7958], ["C", "2i", 0.473, 0.3064, 0.3735], ["C", "2i", 0.4455, 0.552, 0.8118], ["O", "2i", 0.0349, 0.2781, 0.5229], ["O", "2i", 0.111, 0.9591, 0.7072], ["O", "2i", 0.1581, 0.8655, 0.35], ["O", "2i", 0.3002, 0.1026, 0.5789]], "relaxed_in": "r²SCAN+rVV10", "starting_structure": "a measured one from the Crystallography Open Database"}, "values": {"magnetic_order": "antiferromagnetic", "kind_of_order_is_decided_in_this_method": true, "net_moment_μB_per_formula_unit": 0.0, "site_moments_μB": {"Cu": [0.67, -0.67], "O1": [0.05, -0.05], "O2": [0.05, -0.05], "O3": [0.06, -0.06], "O4": [0.06, -0.06]}, "list_of_orders": [{"order": "spins opposed in all of the Cu–Cu pairs at 2.58 Å, none at 6.41 Å, none at 7.40 Å and none at 8.30 Å", "energy_meV_per_magnetic_atom": -25}, {"order": "spins opposed in all of the Cu–Cu pairs at 2.58 Å, none at 6.41 Å, none at 7.40 Å and all at 8.30 Å", "energy_meV_per_magnetic_atom": -25}, {"order": "spins opposed in all of the Cu–Cu pairs at 2.58 Å, none at 6.41 Å, all at 7.40 Å and all at 8.30 Å", "energy_meV_per_magnetic_atom": -25}, {"order": "spins opposed in all of the Cu–Cu pairs at 2.58 Å, none at 6.41 Å, all at 7.40 Å and none at 8.30 Å", "energy_meV_per_magnetic_atom": -25}, {"order": "the ground state's order (spins opposed in all of the Cu–Cu pairs at 2.58 Å, all at 6.41 Å, all at 7.40 Å and all at 8.30 Å)", "energy_meV_per_magnetic_atom": -25}, {"order": "parallel spins", "energy_meV_per_magnetic_atom": 0}]}, "ground_state": {"method": "r²SCAN+rVV10", "program": "dft", "energy_above_hull_meV_per_atom": 162}, "notes_on_the_results": {"notes": ["By their coarse meshes of k-points, the list's energies can be several meV off.", "Some of its opposed spins lie within one molecule or ion, so they may only be paired there, with no long-range order.", "Its volume ends 10% smaller than in the measured structure from which it began. The calculation leaves out thermal and zero-point expansion.", "Spins are opposed in all of the Cu–Cu pairs at 2.58 Å. The spins form alternating (1 0 −1) layers, 2.3 to 3.9 Å apart.", "This is the lowest state found from 17 collinear starts. The list's distances and energies, per Cu, are from rougher runs with fewer k-points, on the structure relaxed from parallel spins. With the two compared states relaxed and with the full k-points, this state lies 25 meV per Cu below parallel spins. The list leaves out further states, from −25 up."]}}